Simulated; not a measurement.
{"formula": "ErAuSn", "space_group": "F-43m", "property": "refractive index and optical absorption", "method": {"name": "r²SCAN by independent particles, moved to HSE06's gap, without excitons, local fields, phonons or spin–orbit coupling", "program": "our DFT code", "known_error": "In our test on PbTe, whose gap spin–orbit coupling nearly closes, this method falsely made it a solar cell of 28% efficiency."}, "notes": ["The 4f electrons of Er are held in the core, so every transition from or to them is missing, and the real crystal can absorb light below these onsets.", "Spin–orbit coupling, which is left out, may lower the onsets.", "The onsets share the error of HSE06's gap. In our tests on six semiconductors with 4f electrons in the core, HSE06's gap was narrower than the measured one, mostly an edge of absorption, by 0.35 eV on average and by up to 0.6.", "The remaining notes are on the crystal's structure and ground state.", "Er is calculated as trivalent, with its 4f electrons held in the core, so their moment and levels are left out. Its PAW file is pslibrary's, regenerated with an added f projector that was set by agreement with VASP.", "In an intermetallic compound, boride, carbide or silicide of a transition metal, the gap in r²SCAN can be too wide as well as too narrow.", "With spin–orbit coupling a gap in r²SCAN is usually too narrow, so it needn't be nearer the real one than the gap without.", "The ground state's values with spin–orbit coupling are our DFT code's without it, plus the changes that VASP finds in r²SCAN, since our DFT code can't add it with our PAW files that hold 4f electrons in the core."], "caution": "Some of these results are doubtful; see the notes after them.", "values": {"refractive_index_at_long_wavelengths": 4.15, "electronic_permittivity": 17.2, "refractive_index_at_589_nm": 5.35, "abbe_number": null, "onset_of_direct_absorption_at_1_per_μm_eV": 1.5, "onset_above_band_gap_eV": 1.31, "onset_of_direct_absorption_at_10_per_μm_eV": 1.74, "direct_absorption_at_589_nm_per_μm": 49, "efficiency_of_an_ideal_solar_cell_0.5_μm_thick_by_direct_absorption_percent": 0.3}, "structure": {"cell": {"a": 6.639}, "sites": [["Er", "4a", 0, 0, 0], ["Au", "4c", 0.25, 0.25, 0.25], ["Sn", "4b", 0.5, 0.5, 0.5]], "relaxed_in": "r²SCAN", "starting_structure": "a measured one from the Crystallography Open Database"}, "ground_state": {"method": "r²SCAN", "program": "our DFT code", "energy_above_hull_meV_per_atom": 0, "magnetic_order_without_4f_moments": "none"}, "notes_on_the_results": {"notes": ["Spin–orbit coupling takes much of r²SCAN's gap, so this spectrum, which lacks it, may be far from the real one.", "Every transition is moved up by 0.36 eV, which makes the least direct gap 1.48 eV, as in HSE06. The band gap in HSE06 is 0.19 eV, and without phonons nothing is absorbed between the two.", "The transition across r²SCAN's least direct gap, at Γ, is allowed: its Kane energy 2|p|²/m is 10.86 eV, as a mean over polarisations. That is summed over the 3 transitions within about 0.03 eV of the lowest.", "Up to 8 eV, the mean ε₂, smoothed, has peaks of 26 at 2.4 eV, 18 at 4.5 eV and 11 at 5.5 eV.", "Light of 589 nm lies above the direct gap, so the index there is the real part of a complex one, which we haven't tested and which can change fast with the wavelength. The index doesn't rise from 656 nm to 486, where it is 6.39 and 4.42, so it has no Abbe number.", "Sunlight (AM1.5G) offers 69.0 mA/cm² above the band gap of 0.19 eV, of which a film 500 nm thick on a mirror, with no reflection at its front, absorbs 28.8 by direct transitions. With only the radiative loss of a perfect absorber with that gap, a film's efficiency would be 0.3%. With so indirect a gap a real film also absorbs with a phonon's help, as silicon does, and could be far more efficient."]}, "run_times": {"this_property": ["Our DFT code, HSE06 single point (3 atoms, 6×6×6 k-mesh): 9 s on 16 vCPUs (AMD EPYC).", "Our DFT code, r²SCAN single point with independent-particle optics, 2 runs (3 atoms, 432 k-points): 6 s (1 k-point for the optics, 11 empty bands) and 17 s (20 empty bands) on 4 vCPUs (AMD EPYC).", "Together these used 3.9 vCPU-minutes."]}}